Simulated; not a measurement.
{"formula": "Cs2S2O3·H2O", "space_group": "C2/m", "property": "spin–orbit splittings at the band edges", "method": {"name": "r²SCAN with spin–orbit coupling", "program": "dft", "known_error": "In our tests on 11 semiconductors with no atom heavier than tellurium, r²SCAN's split-off energies were typically 5% under the measured ones (in Carrier and Wei, arXiv:cond-mat/0403409), while its gaps are usually too narrow, and its spin splittings have had only one test against measurement (Sakano et al., arXiv:1205.3005)."}, "notes": ["The bands, and so the gap, were made self-consistent with spin–orbit coupling, with no atom moved.", "The crystal has an inversion, which with time reversal keeps every level twofold, so no band's spins are split.", "Coordinates of k are in the reciprocal axes of the conventional cell.", "The remaining notes are on the crystal's structure and ground state.", "The gap in r²SCAN is typically 20 to 30% too narrow, by our tests."], "values": {"r²SCAN_gap_without_the_coupling_eV": 4.66, "r²SCAN_gap_with_the_coupling_eV": 4.66, "valence_top_at": "zone-boundary point k = (0.5, 0.5, 0)", "conduction_bottom_at": "Γ", "valence_spin_splitting_meV": 0, "valence_spin_splitting_coefficient_α_eV_Å": 0, "conduction_spin_splitting_meV": 0, "conduction_spin_splitting_coefficient_α_eV_Å": 0}, "structure": {"cell": {"a": 11.281, "b": 5.82, "c": 11.259, "beta": 95.15}, "sites": [["Cs", "4i", 0.1521, 0, 0.4215], ["Cs", "4i", 0.2289, 0, 0.8509], ["H", "8j", 0.0493, 0.1341, 0.1154], ["S", "4i", 0.4544, 0, 0.1296], ["S", "4i", 0.4665, 0, 0.3119], ["O", "4i", 0.1017, 0, 0.1206], ["O", "4i", 0.4055, 0, 0.6467], ["O", "8j", 0.0926, 0.2906, 0.6488]], "relaxed_in": "r²SCAN", "starting_structure": "a calculated one from the Materials Project"}, "ground_state": {"method": "r²SCAN", "program": "dft", "energy_above_hull_meV_per_atom": 28, "magnetic_order": "none"}, "notes_on_the_results": {"notes": ["Without the coupling, the valence edge at the zone-boundary point k = (0.5, 0.5, 0) has three levels within 142 meV. With it, the second pair of levels there lies 88 meV lower than the first, and the third 145 meV lower. The closest fit to one threefold level has a split-off energy of 26 meV. That doesn't count as a value, since unrelated levels can fit so small an energy by chance.", "Without the coupling, the conduction edge isn't a threefold level that lies clear of the other bands, so it gets no split-off energy."]}, "run_times": {"this_property": ["r²SCAN+SOC single point with band energies (20 atoms, 24 k-points, with a search for the band edges over many further k-points): 16 s on 16 vCPUs (AMD EPYC)."]}}